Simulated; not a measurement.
{"formula": "Nd2MoO6", "space_group": "I4_1/acd", "property": "phonon spectrum", "method": {"name": "harmonic phonons by finite displacements in r²SCAN", "program": "Our DFT code for the forces and phonopy 4.13 for the interpolation, with our own scripts for the force constants and sums", "known_error": "In our tests of r²SCAN on insulators without moments, the highest optical frequency at Γ, without any longitudinal shift, was typically 1.3% from the measured one (91 crystals) and the entropy at 298 K 1.2% (62), with nine in ten within about 6 and 4%, but one soft polar mode was 30% too low."}, "notes": ["The force constants are from frozen waves at 4 distinct wavevectors, on a superlattice that is at least 11 Å across.", "The LO–TO splitting is from Born charges and ε∞ found by perturbation theory in our DFT code with r²SCAN.", "The sums over the modes are given whether or not the crystal survives to each temperature, and leave out anharmonicity and thermal expansion.", "The sums also lack the part of the 4f electrons that are held in the core.", "An instability between the calculated wavevectors could be missed, as could a weak one to a uniform strain.", "The Debye temperature is that of a Debye spectrum with the same mean frequency, and can lie far from the usual one, which rests on the sound waves.", "The dispersion's lines are in the reciprocal axes of the conventional cell, and run from Γ up to the wave that doubles the primitive cell. A point with * is interpolated, which is least sure for the lowest branches, and can make a real mode imaginary. At ζ = 0 the longitudinal modes have their shift for that direction. Only the lowest and the highest modes are listed, and … stands for the rest.", "Wavevectors q are in the reciprocal axes of the conventional cell.", "Our tests of these vibrations against measurement had no crystal with a partly filled 4f shell in the core.", "The remaining notes are on the crystal's structure and ground state.", "Nd is calculated as trivalent, with its 4f electrons held in the core, so their moment and levels are left out. Its PAW file is pslibrary's, regenerated with an added f projector that was set by agreement with VASP.", "The gap in r²SCAN is usually too narrow, but the 4f levels that are left out, above all Pr's and Tb's, can really lie inside a wide gap, and make the real one narrower still."], "values": {"has_imaginary_modes": false, "highest_frequency_cm-1": 917, "optical_frequencies_at_gamma_cm-1": [47, 47, 64, 64, 76, 76, 80, 80, 89, 89, 107, 112, 112, 114, 114, 126, 126, 129, 130, 130, 137, 137, 138, 138, 138, 138, 139, 139, 140, 141, 151, 184, 195, 202, 202, 204, 204, 207, 225, 235, 235, 236, 236, 262, 263, 266, 267, 292, 301, 306, 306, 307, 309, 309, 313, 317, 325, 331, 331, 334, 334, 340, 340, 346, 346, 349, 360, 360, 365, 382, 382, 383, 383, 391, 391, 435, 435, 443, 444, 469, 488, 488, 491, 491, 556, 572, 572, 574, 574, 755, 755, 762, 762, 762, 762, 802, 802, 802, 802, 851, 865, 866, 885, 885, 917], "frequencies_at_zone_boundary_cm-1": {"q = (0, 0, 1)": [28, 28, 28, 28, 61, 61, 72, 72, 75, 75, 83, 83, 84, 84, 107, 107, 120, 120, 128, 128, 129, 129, 135, 135, 137, 137, 138, 138, 140, 140, 140, 140, 165, 165, 190, 190, 202, 202, 204, 204, 220, 220, 235, 235, 237, 237, 263, 263, 267, 267, 301, 301, 307, 307, 309, 309, 315, 315, 315, 315, 329, 329, 332, 332, 343, 343, 347, 347, 358, 358, 360, 360, 380, 380, 382, 382, 393, 393, 435, 435, 443, 443, 488, 488, 491, 491, 556, 556, 572, 572, 575, 575, 755, 755, 762, 762, 762, 762, 801, 801, 802, 802, 866, 866, 885, 885, 917, 917], "q = (1/2, 1/2, 0)": [49, 49, 51, 51, 89, 89, 92, 92, 100, 100, 101, 101, 105, 105, 105, 105, 106, 106, 106, 106, 113, 113, 117, 117, 131, 131, 133, 133, 160, 160, 161, 161, 190, 190, 190, 190, 196, 196, 197, 197, 209, 209, 209, 209, 264, 264, 264, 264, 312, 312, 313, 313, 323, 323, 325, 325, 325, 325, 326, 326, 353, 353, 360, 360, 374, 374, 381, 381, 392, 392, 394, 394, 428, 428, 428, 428, 431, 431, 432, 432, 438, 438, 438, 438, 503, 503, 504, 504, 505, 505, 506, 506, 780, 780, 780, 780, 785, 785, 785, 785, 821, 821, 821, 821, 881, 881, 881, 881], "q = (1/2, 0, 1/2)": [67, 67, 69, 69, 76, 76, 83, 83, 92, 92, 97, 97, 100, 100, 110, 110, 114, 114, 122, 122, 132, 132, 140, 140, 147, 147, 150, 150, 168, 168, 168, 168, 192, 192, 193, 193, 212, 212, 214, 214, 216, 216, 219, 219, 227, 227, 231, 231, 282, 282, 285, 285, 292, 292, 297, 297, 313, 313, 319, 319, 339, 339, 346, 346, 349, 349, 358, 358, 391, 391, 409, 409, 416, 416, 418, 418, 420, 420, 422, 422, 430, 430, 442, 442, 514, 514, 526, 526, 536, 536, 537, 537, 778, 778, 778, 778, 806, 806, 807, 807, 816, 816, 819, 819, 880, 880, 881, 881]}, "dispersion_cm-1": {"(ζ, 0, 0)": {"ζ = 0": [0, 0, 0, 47, 47, 64, 64, 76, 76, 80, 80, 89, 106, 107, 112, 112, 114, 115, 126, 126, 129, 130, 130, "…", 865, 866, 885, 885, 917], "ζ = 1/2*": [66, 67, 70, 70, 75, 77, 82, 85, 90, 95, 95, 97, 98, 105, 106, "…", 819, 880, 880, 880, 881], "ζ = 1": [28, 28, 28, 28, 61, 61, 72, 72, 75, 75, 83, 83, 84, 84, 107, 107, 120, 120, 128, 128, 129, 129, 135, 135, 137, 137, 138, 138, 140, 140, "…", 801, 801, 802, 802, 865, 865, 885, 885, 917, 917]}, "(ζ, ζ, 0)": {"ζ = 0": [0, 0, 0, 47, 47, 64, 64, 76, 76, 80, 80, 89, 106, 107, 112, 112, 114, 115, 126, 126, 129, 130, 130, "…", 865, 866, 885, 885, 917], "ζ = 1/4*": [53, 57, 62, 66, 69, 78, 81, 81, 86, 92, 100, 101, 103, 104, 106, "…", 848, 876, 877, 883, 886], "ζ = 1/2": [49, 49, 51, 51, 89, 89, 92, 92, 100, 100, 101, 101, 105, 105, 105, 105, 106, 106, 106, 106, 113, 113, 117, 117, 131, 131, 133, 133, 160, 160, "…", 780, 780, 785, 785, 785, 785, 821, 821, 821, 821, 881, 881, 881, 881]}, "(0, 0, ζ)": {"ζ = 0": [0, 0, 0, 47, 47, 64, 64, 76, 76, 80, 80, 89, 89, 107, 112, 112, 114, 114, 126, 126, 129, 130, 130, 137, 137, 138, 138, "…", 866, 885, 885, 917, 917], "ζ = 1/2*": [15, 15, 31, 41, 41, 68, 68, 76, 76, 81, 81, 87, 87, 89, 109, 109, 118, 118, 127, 127, 130, 130, 136, 136, 137, 137, "…", 866, 885, 885, 917, 917], "ζ = 1": [28, 28, 28, 28, 61, 61, 72, 72, 75, 75, 83, 83, 84, 84, 107, 107, 120, 120, 128, 128, 129, 129, 135, 135, 137, 137, 138, 138, 140, 140, "…", 801, 801, 802, 802, 865, 865, 885, 885, 917, 917]}}, "density_of_states": {"bin_width_cm-1": 50, "percent_of_modes": [1, 11, 15, 10, 7, 5, 11, 9, 9, 3, 5, 1, 0, 0, 0, 6, 5, 4, 0]}, "mean_frequency_cm-1": 346, "mean_frequency_by_element_cm-1": {"Nd": 143, "Mo": 277, "O": 425}, "debye_temperature_of_the_mean_frequency_K": 664, "widest_gap_cm-1": 180, "branch_groups": [{"branches": 92, "range_cm-1": [0, 575], "kinetic_energy_percent": {"O": 64, "Nd": 26, "Mo": 10}}, {"branches": 16, "range_cm-1": [755, 917], "kinetic_energy_percent": {"O": 85, "Mo": 15}}], "zero_point_energy_meV_per_atom": 64.4, "vibrational_free_energy_meV_per_atom": {"50 K": 64, "100 K": 62, "200 K": 51, "298 K": 32, "600 K": -62, "1000 K": -242}, "vibrational_entropy_J_per_K_mol_atoms": {"50 K": 1.9, "100 K": 6.3, "200 K": 14.9, "298 K": 22.0, "600 K": 37.0, "1000 K": 49.1}, "isochoric_heat_capacity_J_per_K_mol_atoms": {"50 K": 3.9, "100 K": 9.1, "200 K": 15.9, "298 K": 19.3, "600 K": 23.1, "1000 K": 24.2}, "isochoric_specific_heat_at_298_K_J_per_g_K": 0.362, "mean_on_site_force_constant_N_per_m": {"Nd": 216, "Mo": 874, "O": 217}, "rms_displacement_along_one_axis_at_298_K_Å": {"Nd": 0.068, "Mo": 0.085, "O": 0.096}, "rms_displacement_along_one_axis_at_0_K_Å": {"Nd": 0.031, "Mo": 0.037, "O": 0.059}, "rms_displacement_by_axis_at_298_K_Å": {"Nd": {"c": 0.069, "perpendicular to c": 0.067}, "Mo": {"c": 0.058, "perpendicular to c": 0.096}, "O": {"c": 0.094, "perpendicular to c": 0.097}}}, "structure": {"origin_choice": 2, "cell": {"a": 5.693, "c": 31.704}, "sites": [["Nd", "16d", 0, 0.25, 0.0381], ["Mo", "8a", 0, 0.25, 0.375], ["O", "16e", 0.2439, 0, 0.25], ["O", "32g", 0.1688, 0.0783, 0.8391]], "relaxed_in": "r²SCAN", "starting_structure": "a calculated one from the Materials Project"}, "ground_state": {"method": "r²SCAN", "program": "our DFT code", "energy_above_hull_meV_per_atom": 0, "magnetic_order_without_4f_moments": "none"}, "notes_on_the_results": {"notes": ["The optical frequencies at Γ are without the shift of the longitudinal modes, which takes none above the highest.", "The zone's boundary is listed only where a wave doubles the cell. The softest mode there has 63% of its kinetic energy on Nd, 19% on O and 18% on Mo, and moves the atoms mostly perpendicular to c."]}, "run_times": {"this_property": ["Our DFT code, r²SCAN single point, 67 runs: from 18 s (36 atoms, 72 k-points) to 2.3 min (72 atoms, 36 k-points) on 16 vCPUs, summing to 1.8 h.", "Our DFT code, r²SCAN DFPT permittivity and Born charges with their ground state (36 atoms, 25 k-points): 4.1 min on 16 vCPUs (AMD EPYC).", "phonopy, phonon spectrum and thermal properties from given force constants (36 atoms): 9 s on 4 vCPUs (AMD EPYC).", "phonopy, phonon density of states from given force constants (36 atoms): 4 s on 4 vCPUs (AMD EPYC).", "phonopy, phonon dispersion from given force constants (36 atoms): 2 s on 4 vCPUs (AMD EPYC).", "Together these used 30 vCPU-hours."]}}